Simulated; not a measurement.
{"material": "amorphous Zr₀.₉Ta₀.₁O₂.₀₅ on Si", "family": "amorphous insulators on silicon, germanium and other cubic channels", "design": {"channel": "Si", "host": "Zr", "guest": "Ta", "share": 0.1, "nitrogen": 0}, "what": "one periodic stack of amorphous Zr₀.₉Ta₀.₁O₂.₀₅ and Si(001), with two interfaces", "formula": "Ta4Zr32O90Si88", "method": "A stack is periodic, with two abrupt interfaces on Si(001), and has no native oxide, interlayer, hydrogen or fixed charge. The insulator has just enough extra anions to take the electrons of the faces' cut bonds. The insulator was melted and quenched between the faces by the learned potential PET-MAD, with every mass set to 25 u, under restraints that keep the channel whole, its back bonds free of anions, the anions apart and the film unpolarised. Then r²SCAN relaxed it for up to about eight steps at one k-point, with the channel's inner planes held, and lined up the two sides by the potentials at their atoms. The insulator's edges are medians over 6 cells of the glass alone, which PET-MAD quenched and r²SCAN relaxed. They are from PBE0 with 1/ε∞ of exact exchange, in one snapshot of PET-MAD's zero-point and 300 K vibrations. The channel's edges are HSE06's at r²SCAN's lattice, with the valence edge raised as spin–orbit coupling raises r²SCAN's. The code is our DFT code, but for the channel's lattice and spin–orbit shift and the glass's ε∞, which are VASP's.", "check_against_measurements": {"summary": "This method failed its check, against internal photoemission from one group on 12 channels and photoemission from seven groups on silicon. Between channels, a change in the insulator's conduction edge over the channel's valence edge was 0.68 eV off (root mean square), where 0.5 was allowed and predicting no change gives 0.70. A change of insulator was 0.69 eV off for electrons, against 0.64, and 0.87 for holes, against 0.92. Without silica, both were about twice as far off as predicting no change. Against internal photoemission, the conduction edges of insulators other than silica lay 0.5 eV too low on silicon, on average, and 0.5 eV too high on germanium. Barriers for holes were 0.7 eV too high on average, and Al₂O₃'s and HfO₂'s on silicon 0.9 to 2.3 eV too high. Nine of the alloy channels weren't compared, SiGe among them. The channel's gap, which the barrier for electrons subtracts, is unchecked, as are the density, the permittivity and the bonds.", "properties": {}}, "caveats": ["The potential feels no long-range field, and it sets where the ions near the interface end up, and so the interface's dipole. Melting eight pairs again in r²SCAN moved their mean barriers by up to 0.7 eV, and the standard errors leave that out.", "A stack has a gap if r²SCAN gives it over 0.3 eV at its one k-point. The others are averaged in, and the mean is unsound if they are the majority.", "By our own rule, a cell is partly crystallised if its cations' strongest Bragg peak is over half a perfect crystal's. Glassy ones have 0.15 to 0.4 of it, and some lie between.", "The hybrid's gaps of these glasses can miss those of real films by about 2 eV either way. Silica's is 9.9 eV against a measured 8.9 (Afanas'ev and Stesmans, 2000)."], "why_null": "On silicon, melts by this potential put the conduction edges of Al₂O₃, AlN and ZrO₂ 0.9 to 1.7 eV below those from internal photoemission, so such melts' barriers are left null where the cations are mostly Al or mostly Zr.", "against_photoemission": "This very pair wasn't compared. In the check's ZrO₂ on Si, the insulator's conduction edge over the channel's valence edge is 0.57 eV below the median of 3 series of measurements (whose values span 1.0 eV), and the barrier for holes is 0.30 eV above the median of 3 series of measurements (whose values span 0.6 eV). This design may miss by another amount.", "this_stack": {"electron_barrier_ev": null, "hole_barrier_ev": null, "r2scan_gap_at_one_k_point_ev": 1.073}, "mean_of_all_stacks": {"electron_barrier_ev": null, "hole_barrier_ev": null, "percent_with_a_gap": 100.0}, "partly_crystallised": false, "strongest_bragg_peak_of_the_cations": 0.477, "mean_atom_of_the_channel_faces": {"bonds_to_insulator_anions": 2.0, "bonds_to_insulator_cations": 0.0, "bonds_along_the_face": 0.0, "share_with_under_four_bonds": 0.0}, "largest_force_left_ev_angstrom": 0.054, "quench_ps": 13.8, "structure_from_learned_potential": {"lattice_angstrom": [[10.88, 0.0, 0.0], [0.0, 10.88, 0.0], [0.0, 0.0, 30.867]], "sites_fractional": [["Si", 0.9946, 0.9807, 0.4416], ["Si", 0.2903, 0.2705, 0.4446], ["Si", 0.0193, 0.5317, 0.4435], ["Si", 0.224, 0.7379, 0.4409], ["Si", 0.5254, 0.0337, 0.4406], ["Si", 0.7245, 0.2458, 0.4426], ["Si", 0.4902, 0.485, 0.4436], ["Si", 0.7895, 0.7749, 0.4405], ["Si", 0.1302, 0.3765, 0.4039], ["Si", 0.383, 0.1322, 0.3948], ["Si", 0.124, 0.8746, 0.3932], ["Si", 0.3766, 0.6285, 0.4011], ["Si", 0.6233, 0.3798, 0.3949], ["Si", 0.8783, 0.1318, 0.4025], ["Si", 0.6325, 0.8799, 0.4008], ["Si", 0.885, 0.6315, 0.394], ["Si", 0.0041, 0.253, 0.3564], ["Si", 0.2531, 0.0036, 0.3527], ["Si", 0.0034, 0.7527, 0.3491], ["Si", 0.2521, 0.5007, 0.3555], ["Si", 0.5027, 0.2553, 0.3503], ["Si", 0.7546, 0.0054, 0.3548], ["Si", 0.5037, 0.7529, 0.3559], ["Si", 0.7531, 0.5043, 0.3527], ["Si", 0.125, 0.125, 0.3084], ["Si", 0.375, 0.375, 0.3084], ["Si", 0.125, 0.625, 0.3084], ["Si", 0.375, 0.875, 0.3084], ["Si", 0.625, 0.125, 0.3084], ["Si", 0.875, 0.375, 0.3084], ["Si", 0.625, 0.625, 0.3084], ["Si", 0.875, 0.875, 0.3084], ["Si", 0.0, 0.0, 0.2643], ["Si", 0.25, 0.25, 0.2643], ["Si", 0.0, 0.5, 0.2643], ["Si", 0.25, 0.75, 0.2643], ["Si", 0.5, 0.0, 0.2643], ["Si", 0.75, 0.25, 0.2643], ["Si", 0.5, 0.5, 0.2643], ["Si", 0.75, 0.75, 0.2643], ["Si", 0.125, 0.375, 0.2203], ["Si", 0.375, 0.125, 0.2203], ["Si", 0.125, 0.875, 0.2203], ["Si", 0.375, 0.625, 0.2203], ["Si", 0.625, 0.375, 0.2203], ["Si", 0.875, 0.125, 0.2203], ["Si", 0.625, 0.875, 0.2203], ["Si", 0.875, 0.625, 0.2203], ["Si", 0.0, 0.25, 0.1762], ["Si", 0.25, 0.0, 0.1762], ["Si", 0.0, 0.75, 0.1762], ["Si", 0.25, 0.5, 0.1762], ["Si", 0.5, 0.25, 0.1762], ["Si", 0.75, 0.0, 0.1762], ["Si", 0.5, 0.75, 0.1762], ["Si", 0.75, 0.5, 0.1762], ["Si", 0.125, 0.125, 0.1322], ["Si", 0.375, 0.375, 0.1322], ["Si", 0.125, 0.625, 0.1322], ["Si", 0.375, 0.875, 0.1322], ["Si", 0.625, 0.125, 0.1322], ["Si", 0.875, 0.375, 0.1322], ["Si", 0.625, 0.625, 0.1322], ["Si", 0.875, 0.875, 0.1322], ["Si", 0.0056, 0.9956, 0.0871], ["Si", 0.2537, 0.2473, 0.0857], ["Si", 0.9995, 0.5019, 0.0881], ["Si", 0.2485, 0.7516, 0.0888], ["Si", 0.5026, 0.9981, 0.0868], ["Si", 0.7511, 0.2504, 0.0895], ["Si", 0.5021, 0.4986, 0.0872], ["Si", 0.7542, 0.7466, 0.0848], ["Si", 0.1254, 0.3782, 0.0448], ["Si", 0.3856, 0.1254, 0.0395], ["Si", 0.1366, 0.8776, 0.0402], ["Si", 0.3725, 0.6261, 0.0462], ["Si", 0.6315, 0.3743, 0.0435], ["Si", 0.8788, 0.1256, 0.0475], ["Si", 0.6287, 0.8744, 0.0414], ["Si", 0.8845, 0.6231, 0.0384], ["Si", 0.9887, 0.2611, 0.0032], ["Si", 0.2883, 0.9768, 0.9943], ["Si", 0.0397, 0.7288, 0.9967], ["Si", 0.2375, 0.5153, 0.0009], ["Si", 0.5375, 0.2301, 0.9965], ["Si", 0.7427, 0.0233, 0.0016], ["Si", 0.482, 0.7591, 0.0012], ["Si", 0.7796, 0.4668, 0.9982], ["O", 0.9906, 0.0191, 0.8866], ["Zr", 0.861, 0.6674, 0.8118], ["O", 0.7641, 0.9382, 0.6994], ["O", 0.2319, 0.8148, 0.7157], ["Ta", 0.6167, 0.41, 0.8254], ["O", 0.8006, 0.1464, 0.6337], ["O", 0.7449, 0.772, 0.6278], ["O", 0.5878, 0.1683, 0.6928], ["O", 0.9026, 0.5184, 0.6286], ["O", 0.1275, 0.6302, 0.4561], ["O", 0.7842, 0.3085, 0.8311], ["O", 0.9986, 0.2942, 0.78], ["O", 0.3818, 0.4879, 0.5495], ["Zr", 0.8435, 0.1296, 0.8551], ["Zr", 0.3457, 0.6306, 0.8366], ["O", 0.1874, 0.0476, 0.6546], ["Zr", 0.7603, 0.5153, 0.5021], ["O", 0.5126, 0.536, 0.8023], ["Zr", 0.8544, 0.4013, 0.9015], ["O", 0.3899, 0.8666, 0.9761], ["O", 0.4315, 0.5372, 0.719], ["Zr", 0.1217, 0.1485, 0.9045], ["O", 0.6984, 0.5555, 0.5617], ["O", 0.4485, 0.5436, 0.8846], ["O", 0.2773, 0.2032, 0.4927], ["O", 0.946, 0.5298, 0.8573], ["O", 0.5029, 0.001, 0.7623], ["Zr", 0.0694, 0.6205, 0.9036], ["O", 0.7478, 0.3357, 0.4839], ["O", 0.7908, 0.1647, 0.7444], ["Ta", 0.5995, 0.1493, 0.7506], ["Zr", 0.5859, 0.6396, 0.7483], ["Zr", 0.3225, 0.3831, 0.734], ["O", 0.5266, 0.6635, 0.9651], ["O", 0.2416, 0.602, 0.6361], ["O", 0.4865, 0.7873, 0.5565], ["O", 0.709, 0.0373, 0.8002], ["O", 0.7193, 0.7949, 0.7788], ["O", 0.628, 0.0013, 0.6104], ["Zr", 0.5144, 0.6113, 0.5542], ["Zr", 0.6321, 0.6478, 0.912], ["Zr", 0.3651, 0.8727, 0.7591], ["O", 0.5262, 0.811, 0.8909], ["O", 0.0703, 0.3427, 0.6411], ["O", 0.4596, 0.0116, 0.8518], ["Zr", 0.6113, 0.1994, 0.6262], ["O", 0.2213, 0.0141, 0.8616], ["Ta", 0.7802, 0.9359, 0.6398], ["O", 0.7471, 0.9767, 0.8752], ["O", 0.3677, 0.3345, 0.6731], ["O", 0.6356, 0.3255, 0.7686], ["O", 0.6365, 0.121, 0.9851], ["O", 0.4203, 0.116, 0.6338], ["O", 0.2897, 0.4468, 0.9582], ["O", 0.7373, 0.7388, 0.8587], ["O", 0.0324, 0.2831, 0.8691], ["Zr", 0.2657, 0.995, 0.5009], ["O", 0.1706, 0.4971, 0.7145], ["O", 0.6942, 0.4917, 0.8729], ["O", 0.2604, 0.2655, 0.5898], ["Zr", 0.0957, 0.905, 0.6757], ["O", 0.2551, 0.0206, 0.9445], ["O", 0.8853, 0.3838, 0.7019], ["O", 0.9757, 0.0403, 0.8042], ["O", 0.563, 0.5337, 0.4873], ["Zr", 0.8438, 0.9558, 0.7584], ["O", 0.0059, 0.5557, 0.7818], ["Zr", 0.617, 0.8848, 0.8332], ["Zr", 0.0912, 0.9026, 0.8304], ["Zr", 0.3563, 0.1569, 0.8243], ["Zr", 0.4465, 0.9321, 0.5957], ["O", 0.0865, 0.0223, 0.48], ["O", 0.7504, 0.5306, 0.785], ["O", 0.1502, 0.6288, 0.9809], ["O", 0.2144, 0.776, 0.7987], ["O", 0.244, 0.0312, 0.7797], ["O", 0.9881, 0.4942, 0.9351], ["Zr", 0.8572, 0.8621, 0.9129], ["Zr", 0.0862, 0.5277, 0.6561], ["O", 0.5259, 0.6009, 0.6217], ["O", 0.9407, 0.5027, 0.4869], ["O", 0.0633, 0.2026, 0.9625], ["O", 0.6271, 0.1367, 0.4563], ["O", 0.8884, 0.8803, 0.4567], ["O", 0.3021, 0.9941, 0.5615], ["Zr", 0.1264, 0.6625, 0.7482], ["O", 0.262, 0.8171, 0.4828], ["O", 0.4955, 0.2919, 0.9508], ["O", 0.2861, 0.2391, 0.8838], ["O", 0.7607, 0.738, 0.9425], ["O", 0.3822, 0.8303, 0.6404], ["O", 0.0112, 0.7733, 0.9467], ["O", 0.7314, 0.4931, 0.949], ["O", 0.4603, 0.7716, 0.806], ["Zr", 0.3765, 0.3093, 0.5433], ["O", 0.99, 0.7696, 0.8631], ["O", 0.7521, 0.6898, 0.4812], ["O", 0.9668, 0.8041, 0.7784], ["O", 0.5284, 0.2509, 0.5691], ["O", 0.8194, 0.2226, 0.9082], ["O", 0.4778, 0.7677, 0.719], ["O", 0.254, 0.5288, 0.7899], ["Zr", 0.7238, 0.5784, 0.6342], ["O", 0.0419, 0.6957, 0.69], ["Zr", 0.3631, 0.9073, 0.8985], ["Zr", 0.3887, 0.3798, 0.9096], ["Zr", 0.0977, 0.4208, 0.8209], ["O", 0.4974, 0.3033, 0.8498], ["O", 0.4342, 0.2292, 0.7672], ["Zr", 0.1083, 0.1504, 0.7577], ["O", 0.8283, 0.9727, 0.9632], ["O", 0.3929, 0.3764, 0.4625], ["O", 0.0154, 0.0059, 0.7222], ["O", 0.7005, 0.3713, 0.6317], ["O", 0.8735, 0.3496, 0.9875], ["O", 0.1986, 0.5201, 0.8699], ["O", 0.9519, 0.9213, 0.6338], ["Ta", 0.2754, 0.2033, 0.6466], ["Zr", 0.3965, 0.6587, 0.6641], ["O", 0.2215, 0.2808, 0.7979], ["Zr", 0.8845, 0.3202, 0.6438], ["Zr", 0.8289, 0.346, 0.7603], ["O", 0.6818, 0.5963, 0.6968], ["O", 0.4436, 0.9984, 0.4821], ["O", 0.2, 0.2309, 0.7111], ["O", 0.2652, 0.7621, 0.8824]]}, "structure_after_r2scan": {"lattice_angstrom": [[10.88, 0.0, 0.0], [0.0, 10.88, 0.0], [0.0, 0.0, 30.867]], "sites_fractional": [["Si", 0.9905, 0.9751, 0.4404], ["Si", 0.2862, 0.266, 0.4429], ["Si", 0.0166, 0.5294, 0.4424], ["Si", 0.2217, 0.7332, 0.4392], ["Si", 0.522, 0.0315, 0.4402], ["Si", 0.7217, 0.2416, 0.4414], ["Si", 0.4859, 0.4793, 0.4424], ["Si", 0.7859, 0.7709, 0.4394], ["Si", 0.1271, 0.3738, 0.4036], ["Si", 0.3812, 0.1291, 0.3941], ["Si", 0.1218, 0.8716, 0.3926], ["Si", 0.3753, 0.6255, 0.4006], ["Si", 0.6216, 0.3766, 0.3945], ["Si", 0.8767, 0.1289, 0.4025], ["Si", 0.6294, 0.8774, 0.401], ["Si", 0.8826, 0.6291, 0.3935], ["Si", 0.0018, 0.2507, 0.3559], ["Si", 0.251, 0.0011, 0.3522], ["Si", 0.0013, 0.7503, 0.3486], ["Si", 0.2503, 0.4985, 0.3552], ["Si", 0.5007, 0.2533, 0.3497], ["Si", 0.7526, 0.0032, 0.3549], ["Si", 0.5023, 0.7513, 0.3554], ["Si", 0.7513, 0.5022, 0.3524], ["Si", 0.125, 0.125, 0.3084], ["Si", 0.375, 0.375, 0.3084], ["Si", 0.125, 0.625, 0.3084], ["Si", 0.375, 0.875, 0.3084], ["Si", 0.625, 0.125, 0.3084], ["Si", 0.875, 0.375, 0.3084], ["Si", 0.625, 0.625, 0.3084], ["Si", 0.875, 0.875, 0.3084], ["Si", 0.0, 0.0, 0.2643], ["Si", 0.25, 0.25, 0.2643], ["Si", 0.0, 0.5, 0.2643], ["Si", 0.25, 0.75, 0.2643], ["Si", 0.5, 0.0, 0.2643], ["Si", 0.75, 0.25, 0.2643], ["Si", 0.5, 0.5, 0.2643], ["Si", 0.75, 0.75, 0.2643], ["Si", 0.125, 0.375, 0.2203], ["Si", 0.375, 0.125, 0.2203], ["Si", 0.125, 0.875, 0.2203], ["Si", 0.375, 0.625, 0.2203], ["Si", 0.625, 0.375, 0.2203], ["Si", 0.875, 0.125, 0.2203], ["Si", 0.625, 0.875, 0.2203], ["Si", 0.875, 0.625, 0.2203], ["Si", 0.0, 0.25, 0.1762], ["Si", 0.25, 0.0, 0.1762], ["Si", 0.0, 0.75, 0.1762], ["Si", 0.25, 0.5, 0.1762], ["Si", 0.5, 0.25, 0.1762], ["Si", 0.75, 0.0, 0.1762], ["Si", 0.5, 0.75, 0.1762], ["Si", 0.75, 0.5, 0.1762], ["Si", 0.125, 0.125, 0.1322], ["Si", 0.375, 0.375, 0.1322], ["Si", 0.125, 0.625, 0.1322], ["Si", 0.375, 0.875, 0.1322], ["Si", 0.625, 0.125, 0.1322], ["Si", 0.875, 0.375, 0.1322], ["Si", 0.625, 0.625, 0.1322], ["Si", 0.875, 0.875, 0.1322], ["Si", 0.0022, 0.9976, 0.0873], ["Si", 0.2513, 0.2479, 0.0861], ["Si", 0.9979, 0.5023, 0.0886], ["Si", 0.2454, 0.7526, 0.0891], ["Si", 0.5011, 0.9979, 0.0866], ["Si", 0.7486, 0.2511, 0.0894], ["Si", 0.4993, 0.4998, 0.0878], ["Si", 0.7509, 0.7484, 0.0853], ["Si", 0.1198, 0.3761, 0.0451], ["Si", 0.3786, 0.1231, 0.0397], ["Si", 0.1283, 0.8759, 0.0405], ["Si", 0.3652, 0.6232, 0.0469], ["Si", 0.6229, 0.3722, 0.0438], ["Si", 0.8713, 0.1222, 0.0469], ["Si", 0.6236, 0.8719, 0.0403], ["Si", 0.8784, 0.6224, 0.0398], ["Si", 0.98, 0.2603, 0.0045], ["Si", 0.28, 0.9725, 0.9959], ["Si", 0.0293, 0.7269, 0.9975], ["Si", 0.2274, 0.5158, 0.0017], ["Si", 0.5278, 0.2282, 0.9971], ["Si", 0.7333, 0.0229, 0.0005], ["Si", 0.4726, 0.7558, 0.0022], ["Si", 0.7728, 0.4663, 0.001], ["O", 0.9767, 0.0084, 0.8875], ["Zr", 0.8382, 0.6551, 0.8129], ["O", 0.7427, 0.9145, 0.7001], ["O", 0.197, 0.8094, 0.7177], ["Ta", 0.5988, 0.3947, 0.8273], ["O", 0.779, 0.1248, 0.6328], ["O", 0.7237, 0.7497, 0.6285], ["O", 0.5694, 0.1638, 0.6927], ["O", 0.8884, 0.4926, 0.6289], ["O", 0.1244, 0.6276, 0.4555], ["O", 0.758, 0.2862, 0.8308], ["O", 0.9743, 0.2945, 0.7804], ["O", 0.3716, 0.4755, 0.5484], ["Zr", 0.8357, 0.1321, 0.8605], ["Zr", 0.3281, 0.6191, 0.8374], ["O", 0.1626, 0.0313, 0.652], ["Zr", 0.7575, 0.5111, 0.5012], ["O", 0.4963, 0.5243, 0.8039], ["Zr", 0.8438, 0.4019, 0.9066], ["O", 0.3807, 0.8629, 0.9767], ["O", 0.4138, 0.5062, 0.7186], ["Zr", 0.1086, 0.134, 0.9074], ["O", 0.6898, 0.5456, 0.5614], ["O", 0.4321, 0.5349, 0.8853], ["O", 0.2692, 0.1978, 0.491], ["O", 0.9297, 0.5161, 0.8584], ["O", 0.4562, 0.9919, 0.748], ["Zr", 0.0633, 0.6208, 0.904], ["O", 0.7466, 0.3323, 0.4826], ["O", 0.7666, 0.1468, 0.7464], ["Ta", 0.5681, 0.1314, 0.7501], ["Zr", 0.568, 0.6181, 0.7488], ["Zr", 0.303, 0.3624, 0.7345], ["O", 0.5089, 0.6563, 0.9658], ["O", 0.2281, 0.5722, 0.6386], ["O", 0.4726, 0.773, 0.5577], ["O", 0.6568, 0.0032, 0.7903], ["O", 0.6779, 0.7517, 0.7829], ["O", 0.604, 0.9809, 0.6127], ["Zr", 0.5047, 0.5983, 0.5521], ["Zr", 0.6175, 0.6386, 0.9147], ["Zr", 0.3373, 0.8598, 0.7588], ["O", 0.5094, 0.8004, 0.8916], ["O", 0.0569, 0.3152, 0.6421], ["O", 0.4401, 0.0008, 0.8506], ["Zr", 0.5898, 0.1789, 0.6259], ["O", 0.2039, 0.9994, 0.8641], ["Ta", 0.7569, 0.9126, 0.6403], ["O", 0.7365, 0.9703, 0.8692], ["O", 0.3435, 0.3161, 0.6725], ["O", 0.6086, 0.3084, 0.77], ["O", 0.6277, 0.1214, 0.9843], ["O", 0.3969, 0.0987, 0.6343], ["O", 0.2757, 0.4461, 0.9585], ["O", 0.7269, 0.7295, 0.8628], ["O", 0.0115, 0.266, 0.8696], ["Zr", 0.26, 0.9867, 0.4999], ["O", 0.1481, 0.4708, 0.7166], ["O", 0.6786, 0.4777, 0.8746], ["O", 0.2437, 0.2508, 0.5883], ["Zr", 0.071, 0.897, 0.6764], ["O", 0.2412, 0.0131, 0.9458], ["O", 0.8623, 0.3516, 0.7009], ["O", 0.953, 0.0416, 0.8046], ["O", 0.5571, 0.5275, 0.4868], ["Zr", 0.8213, 0.959, 0.7574], ["O", 0.989, 0.558, 0.784], ["Zr", 0.5983, 0.8633, 0.8349], ["Zr", 0.0665, 0.8973, 0.8292], ["Zr", 0.3302, 0.143, 0.8275], ["Zr", 0.4238, 0.9116, 0.5977], ["O", 0.0821, 0.0153, 0.4793], ["O", 0.7351, 0.5068, 0.7856], ["O", 0.1418, 0.6304, 0.981], ["O", 0.1841, 0.7631, 0.8001], ["O", 0.2111, 0.0187, 0.7836], ["O", 0.9803, 0.4964, 0.9365], ["Zr", 0.8389, 0.854, 0.9126], ["Zr", 0.0694, 0.5034, 0.6573], ["O", 0.5127, 0.576, 0.6199], ["O", 0.9373, 0.5004, 0.4859], ["O", 0.0519, 0.1992, 0.9634], ["O", 0.6243, 0.1336, 0.4563], ["O", 0.8852, 0.875, 0.4564], ["O", 0.2879, 0.9777, 0.5614], ["Zr", 0.1149, 0.6417, 0.7476], ["O", 0.2623, 0.8109, 0.4813], ["O", 0.4804, 0.2888, 0.9515], ["O", 0.2659, 0.2286, 0.8853], ["O", 0.7351, 0.7429, 0.9456], ["O", 0.3639, 0.8025, 0.6419], ["O", 0.9923, 0.7682, 0.9476], ["O", 0.7237, 0.4961, 0.9515], ["O", 0.4285, 0.7687, 0.8096], ["Zr", 0.361, 0.2976, 0.5426], ["O", 0.9756, 0.759, 0.864], ["O", 0.7457, 0.6848, 0.48], ["O", 0.924, 0.8085, 0.783], ["O", 0.5094, 0.2334, 0.5697], ["O", 0.8035, 0.2229, 0.9124], ["O", 0.442, 0.7356, 0.7224], ["O", 0.2363, 0.5185, 0.79], ["Zr", 0.7071, 0.5513, 0.6332], ["O", 0.0238, 0.6669, 0.6909], ["Zr", 0.3442, 0.8944, 0.8993], ["Zr", 0.3701, 0.3729, 0.9106], ["Zr", 0.0758, 0.412, 0.8222], ["O", 0.4755, 0.2943, 0.8512], ["O", 0.4088, 0.2109, 0.7699], ["Zr", 0.0842, 0.1447, 0.76], ["O", 0.8125, 0.9755, 0.9596], ["O", 0.3889, 0.3708, 0.461], ["O", 0.9912, 0.0031, 0.7218], ["O", 0.6852, 0.3511, 0.6301], ["O", 0.8668, 0.351, 0.9872], ["O", 0.1825, 0.507, 0.8701], ["O", 0.9283, 0.9016, 0.6342], ["Ta", 0.2506, 0.189, 0.6455], ["Zr", 0.3857, 0.6292, 0.6634], ["O", 0.1975, 0.2702, 0.7989], ["Zr", 0.8679, 0.2941, 0.642], ["Zr", 0.8016, 0.3301, 0.7599], ["O", 0.6585, 0.5743, 0.6959], ["O", 0.4385, 0.9969, 0.4816], ["O", 0.1819, 0.2074, 0.7117], ["O", 0.2479, 0.745, 0.8863]]}, "definitions": "The barrier for holes is the channel's valence edge less the insulator's, and that for electrons is the insulator's conduction edge less the channel's. By our own rule, the glass's valence edge passes over one filled level for every 20 anions, which in oxides usually puts it 0.2 to 0.7 eV under the highest, and with nitrogen can put it further. Its conduction edge passes over up to as many empty levels that are spread over fewer than ten atoms.", "run_times": ["r²SCAN and HSE06 on the channel's crystal in our DFT code (8 atoms): 26 s on 16 vCPUs (Intel Xeon).", "melt, quench and vibrations of the glass with PET-MAD, 6 runs (107 atoms): 2,308 to 2,404 s each on 4 vCPUs (AMD EPYC).", "r²SCAN relaxation of the glass in our DFT code, 6 runs (107 atoms): 113 to 614 s each on 16 vCPUs (AMD EPYC, Intel Xeon).", "levels of the glass in our DFT code, once with HSE06 and twice with dielectric-dependent PBE0, 6 runs (107 atoms): 336 to 632 s each on 16 vCPUs (AMD EPYC, Intel Xeon).", "melt and quench of the insulator on the channel with PET-MAD, 10 runs (214 atoms): 553 to 1,282 s each on 16 vCPUs (AMD EPYC, Intel Xeon).", "r²SCAN relaxation of the stack in our DFT code, 10 runs (214 atoms): 84 to 175 s each on 16 vCPUs (AMD EPYC, Intel Xeon)."]}